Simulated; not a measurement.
{"defect": "interstitial C", "place": "0.6 Å into the amorphous Al₂O₃ from interface 2, the C face, (000-1), of 4H-SiC under Al₂O₃", "stack": "Al₂O₃ on 4H-SiC(0001)", "series": ["interstitial C in a stack of Al₂O₃ on 4H-SiC(0001), by its depth at interface 2, the C face, (000-1), of 4H-SiC under Al₂O₃"], "model": "The clean cell has 285 atoms and is 11.1 × 11.1 Å in the plane. It repeats 12 Å of 4H-SiC and 12 Å of amorphous Al₂O₃, with no vacuum. The cell is a periodic stack of 12 Å of 4H-SiC(0001), at its own r²SCAN lattice in the plane, and 12 Å of amorphous Al₂O₃, of about 3.1 g/cm³. The channel's two faces have 13 Si–O, 7 C–Al, 6 C–O, 2 C–H and 2 Si–H bonds. The film has just enough oxygen to close every shell. The learned potentials NEP89 and PET-MAD melted the film and cooled it over about 90 ps, with restraints that kept the faces' chosen bonds, the layers and a small dipole, and kept it from crystallising. It was chosen from several such quenches for a clean gap and a weak field in the channel, in r²SCAN. r²SCAN made and undid 12 defects in it, to let it settle, and relaxed its atoms and its period. A real interface has many local structures, and this is only one model. The disorder of so small a cell leaves a built-in field of about 0.9 V/nm in the film, in HSE06, which shifts its levels with depth.", "method": "Plane-wave PAW DFT in our DFT code, with waves that fade out about a cutoff of 510 eV and end at 561, the one k-point (¼, ¼, ¼) and 0.01 eV of Gaussian smearing. The meta-GGA r²SCAN and the screened hybrid HSE06 each relaxed all the atoms, at a fixed lattice. The learned potential PET-MAD, which knows no charge, relaxed 80 starts near this site and proposed 31 forms. Rough neutral single points, and then the relaxed states' orbitals, suggested which charges could be stable with the Fermi level between about -1.6 and 3.3 eV on HSE06's scale below. No charge past ±4 was tried, nor past ±2 in a cell that differs from the clean one only by an O atom or an added H. r²SCAN relaxed the likeliest forms, and some that were built by rule, with the charge +4, +3, +2, +1, 0, −1, −2, −3 or −4. In each charge that it held, it also relaxed any new form among the lowest two that another learned potential found from those forms and 32 or more distortions. That search had two rounds, whose starts and forms are counted together, repeats included. The second had more and other distortions, and handed up to twice as many forms to r²SCAN. In the end each charge's Gaussian was moved across the layers from the defect's centre, by its fitted dipole over that charge and by 4 Å at most. The dipole was fitted again there, and that correction is the one used unless it gave a lower energy. The forms were then ranked again. HSE06 relaxed the lowest of them and further starts, with the charge +2, +1, 0, −1, −2, −3 or −4. Each charge's lowest state was then solved again, in every functional, with a free spin and a search for lower electronic states. A charge counts only if it stays at the defect. Its periodic images are removed by this study's own solution of Komsa and Pasquarello's model, with a Gaussian charge and a fitted dipole between layers of calculated permittivity, lined up at the far atoms. As a check, HSE06 relaxed each state again in a cell of twice the area, without that search. A layer's band edges are calculated apart, in the same functional on a k-mesh, and lined up by the potential at its inner atoms. They are the bulk material's, and lack a thin layer's confinement, though a monolayer's are those of the lone sheet. A crystal's have r²SCAN's shift from spin–orbit coupling, which nothing else has, and a glass's lie in the tails of its bands. No energy has vibrations or temperature.", "known_errors": "Against 10 measured levels of dangling bonds at Si and SiC under SiO₂, HSE06 was 0.58 eV off on average (28% of the gap). That failed our check, as it did no better between like cases than predicting no change. On Si its +1/0 levels were on average 0.31 eV too low (28%), and its 0/−1 levels 0.13 eV too high (12%). On SiC those of a C adatom over a second-layer C, which may not be the measured centre, were 2.01 eV too high (62%). On the hollow site, which was tried afterwards, its +1/0 level was 0.43 eV too low (13%), and its 0/−1 level 0.92 eV too high (28%). Against 46 measured levels of main-group defects in bulk crystals, placed in the middle of such stacks' channels, HSE06 gave a value for 43, and was 0.13 eV off on average (7% of the gap). That missed our marks, but beat predicting no change between like cases. Against 24 measured levels of transition metals placed likewise, HSE06 was 0.18 eV off on average (13% of the gap). That passed our check. Against 9 measured levels in insulators, which are less surely assigned, HSE06 gave a value for 7, and was 0.54 eV off on average (8% of the insulator's calculated gap), mostly too low. That missed our marks, but beat predicting no change between like cases. Against 36 measured valence offsets at insulators, HSE06 was 0.73 eV off on average (36% of their size), mostly too low. That missed our marks, but beat predicting no change between like cases. HSE06's isotropic hyperfine couplings were a median of 22% from 9 measured ones. That missed our marks, but beat predicting no change between like cases. This stack's HSE06 barrier for holes from 4H-SiC into amorphous Al₂O₃, at its (0001) face, is 0.25 eV (14%) under one laboratory's measurement. This stack's HSE06 barrier for electrons from 4H-SiC into amorphous Al₂O₃, at its (0001) face, is 0.89 eV (57%) under one laboratory's measurement. A 4×4 k-mesh moved r²SCAN's formation energies of seven defects by up to 0.03 eV (about 1%) in a stack on Si that is 12 Å wide, and a Si vacancy's by 0.18 eV (about 5%) in one of 11 Å. The search for forms had one round unless the method says two, and it can miss a lower one, above all in a glass. After one round, a harder search put some charge over 0.1 eV lower in r²SCAN in 18 of 70 random defects, by 0.55 eV on average (19% of those formation energies) and up to 1.3. After two, a third round did so in 8 of 50 others, by 0.47 eV on average (23% of those formation energies) and up to 1.0. A state with fewer than two unpaired electrons had our DFT code's light search for lower electronic states, and its standard one lowered none of 180 such states. In 139 defects, VASP's r²SCAN levels on the same structures differed by 0.02 eV on average (0.8% of the first layer's HSE06 gap).", "notes": ["In HSE06 these atoms have left their sites in the clean stack, by up to 1.6 Å: in charge 0 and −1, Al263 and O283; in charge −2, −3 and −4, O283. The energies and levels of such a charge include that rearrangement.", "In HSE06's charge −2, −3 and −4 the stack has rebonded well beyond the defect, and an atom over 5 Å away has moved by over 1 Å. Its energy and levels include that rearrangement.", "A cell of twice the area moves HSE06's energy of charge −3 by +0.47 eV and −4 by +0.68 eV, so the values aren't converged to better than that.", "The defect may have further levels in its own layer's wider gap, since a charge whose orbital lies in the bands of 4H-SiC can't be kept on it here.", "A level within about 1 eV of an edge of amorphous Al₂O₃ may be that of a carrier which the glass traps by itself, beside the defect.", "In HSE06 the conduction band of amorphous Al₂O₃ reaches into the gap of 4H-SiC, to 3.05 eV, so a level or a Fermi level over that lies in that band.", "At a level outside the gap of 4H-SiC, one of the two charges would in time give its carrier to those bands. It stays at the defect here, since this thin cell's gap is wider or its own atoms hold it.", "In the cell of twice the area, the stack rearranged far from the defect in charge 0 and −1, so that gives no check."], "conventions": "Edges, levels and orbitals count from each functional's own valence edge of 4H-SiC, where that layer comes nearest to the defect. A formation energy has the Fermi level there, and exchanges atoms with graphite. A solid element has its r²SCAN structure, a dense k-mesh, and no spin unless it's Cr, Mn, Fe, Co or Ni. Atoms keep their numbers in the clean stack. The near atoms' places count from the defect's centre, with z across the layers. Each is at its periodic image nearest that, so a bond may cross the cell's edge. An IAO charge is an atom's charge in our DFT code's intrinsic atomic orbitals. A distortion includes any shift of whole layers against each other, which so small a cell can exaggerate.", "band_edges_eV": {"HSE06": {"4H-SiC": {"valence": 0.0, "conduction": 3.13}, "amorphous Al₂O₃": {"valence": -2.39, "conduction": 3.05}}, "HISS": {"4H-SiC": {"valence": 0.0, "conduction": 3.67}, "amorphous Al₂O₃": {"valence": -2.72, "conduction": 3.79}}, "TASK": {"4H-SiC": {"valence": 0.0, "conduction": 2.96}, "amorphous Al₂O₃": {"valence": -2.2, "conduction": 3.92}}, "r²SCAN": {"4H-SiC": {"valence": 0.0, "conduction": 2.6}, "amorphous Al₂O₃": {"valence": -1.96, "conduction": 2.42}}, "G₀W₀ from HSE06, in the bulk crystal, on HSE06's scale, with no like correction to the defect's levels": {"known_error": "G₀W₀'s edges aren't shown to be better than the hybrids'. It has no vertex terms or vibrations, its gap of Si is 1.41 eV, or 26% over the 1.12 measured at room temperature, and a start from r²SCAN made seven crystals' gaps 6 to 15% narrower.", "4H-SiC": {"valence": -0.68, "conduction": 3.01}}}, "lowest held charges as the Fermi level rises through the gap of 4H-SiC": {"HSE06": ["0", "−4"], "HISS": ["0", "−4"], "TASK": ["0", "−4"], "r²SCAN": ["0", "−4"]}, "charge_transition_levels": [{"charges": "+2/+1", "eV": {"HSE06": 0.78, "TASK": 0.51, "r²SCAN": 0.34}, "against 4H-SiC": {"in the gap": ["HSE06", "HISS", "TASK", "r²SCAN"]}, "in_HSE06": {"both_charges_can_be_the_lowest": false, "mass_weighted_distortion_angstrom_root_u": 2.2, "from the edges of 4H-SiC, eV": {"over_valence": 0.78, "under_conduction": 2.35}, "from the edges of amorphous Al₂O₃, eV": {"over_valence": 3.17, "under_conduction": 2.27}, "at the fixed atoms of charge +2": {"vertical_level_eV": 2.69, "relaxation_energy_eV": 1.91}, "eV in a cell of twice the area": 0.76}}, {"charges": "+2/0", "eV": {"HSE06": -0.4, "HISS": -0.16, "TASK": -0.78, "r²SCAN": -0.76}, "against 4H-SiC": {"under the valence edge": ["HSE06", "HISS", "TASK", "r²SCAN"]}, "in_HSE06": {"both_charges_can_be_the_lowest": true, "note": "The two charges differ in their bonds, so the distortion and any relaxation energy include that rebonding, which may have a barrier.", "from the edges of 4H-SiC, eV": {"over_valence": -0.4, "under_conduction": 3.54}, "from the edges of amorphous Al₂O₃, eV": {"over_valence": 1.98, "under_conduction": 3.45}}}, {"charges": "+1/0", "eV": {"HSE06": -1.59, "HISS": -1.27, "TASK": -2.07, "r²SCAN": -1.86}, "against 4H-SiC": {"under the valence edge": ["HSE06", "HISS", "TASK", "r²SCAN"]}, "in_HSE06": {"both_charges_can_be_the_lowest": false, "note": "The two charges differ in their bonds, so the distortion and any relaxation energy include that rebonding, which may have a barrier.", "from the edges of 4H-SiC, eV": {"over_valence": -1.59, "under_conduction": 4.73}, "from the edges of amorphous Al₂O₃, eV": {"under_conduction": 4.64}, "at the fixed atoms of charge +1": {"vertical_level_eV": 2.43, "relaxation_energy_eV": 4.02}}}, {"charges": "0/−1", "eV": {"HSE06": 3.0, "HISS": 3.26, "TASK": 2.7, "r²SCAN": 2.46}, "against 4H-SiC": {"in the gap": ["HSE06", "HISS", "TASK", "r²SCAN"]}, "in_HSE06": {"both_charges_can_be_the_lowest": false, "note": "The two charges differ in their bonds, so the distortion and any relaxation energy include that rebonding, which may have a barrier.", "from the edges of 4H-SiC, eV": {"over_valence": 3.0, "under_conduction": 0.13}, "from the edges of amorphous Al₂O₃, eV": {"over_valence": 5.39, "under_conduction": 0.04}, "at the fixed atoms of charge 0": {"vertical_level_eV": 3.77, "relaxation_energy_eV": 0.77}, "at the fixed atoms of charge −1": {"vertical_level_eV": 1.49, "relaxation_energy_eV": 1.51}}}, {"charges": "0/−4", "eV": {"HSE06": 2.06, "HISS": 2.39, "TASK": 1.58, "r²SCAN": 1.54}, "against 4H-SiC": {"in the gap": ["HSE06", "HISS", "TASK", "r²SCAN"]}, "in_HSE06": {"both_charges_can_be_the_lowest": true, "note": "The two charges differ in their bonds, so the distortion and any relaxation energy include that rebonding, which may have a barrier.", "from the edges of 4H-SiC, eV": {"over_valence": 2.06, "under_conduction": 1.08}, "from the edges of amorphous Al₂O₃, eV": {"over_valence": 4.45, "under_conduction": 0.99}}}, {"charges": "−1/−2", "against 4H-SiC": {"in the gap": ["HSE06", "HISS", "TASK", "r²SCAN"]}, "in_HSE06": {"both_charges_can_be_the_lowest": false, "note": "The two charges differ in their bonds, so the distortion and any relaxation energy include that rebonding, which may have a barrier.", "from the edges of amorphous Al₂O₃, eV": {"over_valence": 3.67, "under_conduction": 1.77}}}, {"charges": "−2/−3", "eV": {"HSE06": 2.45, "HISS": 2.66, "TASK": 1.65, "r²SCAN": 1.75}, "against 4H-SiC": {"in the gap": ["HSE06", "HISS", "TASK", "r²SCAN"]}, "in_HSE06": {"both_charges_can_be_the_lowest": false, "mass_weighted_distortion_angstrom_root_u": 15.0, "note": "The two charges differ in their bonds, so the distortion and any relaxation energy include that rebonding, which may have a barrier.", "from the edges of 4H-SiC, eV": {"over_valence": 2.45, "under_conduction": 0.69}, "from the edges of amorphous Al₂O₃, eV": {"over_valence": 4.83, "under_conduction": 0.6}, "at the fixed atoms of charge −2": {"vertical_level_eV": 4.0}, "eV in a cell of twice the area": 2.79}}, {"charges": "−3/−4", "eV": {"HSE06": 1.5, "HISS": 1.91, "TASK": 1.11, "r²SCAN": 1.15}, "against 4H-SiC": {"in the gap": ["HSE06", "HISS", "TASK", "r²SCAN"]}, "in_HSE06": {"both_charges_can_be_the_lowest": false, "mass_weighted_distortion_angstrom_root_u": 5.0, "that without the shift of the whole 4H-SiC against the rest": 4.4, "note": "The two charges differ in their bonds, so the distortion and any relaxation energy include that rebonding, which may have a barrier.", "from the edges of 4H-SiC, eV": {"over_valence": 1.5, "under_conduction": 1.64}, "from the edges of amorphous Al₂O₃, eV": {"over_valence": 3.89, "under_conduction": 1.55}, "at the fixed atoms of charge −3": {"vertical_level_eV": 2.85, "relaxation_energy_eV": 1.36}, "at the fixed atoms of charge −4": {"vertical_level_eV": 0.67}, "eV in a cell of twice the area": 1.71}}], "U = E(q+1) + E(q−1) − 2E(q), in eV, by q": {"+1": {"HSE06": -2.38, "HISS": -2.22, "TASK": -2.59, "r²SCAN": -2.19}, "0": {"HSE06": 4.6, "HISS": 4.53, "TASK": 4.77, "r²SCAN": 4.32}, "−3": {"HISS": -0.75, "TASK": -0.54, "r²SCAN": -0.6}}, "charge_states": [{"charge": "+2", "formation_energy_eV": {"HSE06": 0.63, "HISS": 0.18, "r²SCAN": 1.36}, "in_HSE06": {"net_spin_moment_mu_B": 0, "atoms": [{"atom": "C286", "bonds_angstrom": {"O166": 1.154, "C1": 1.276}, "bond_angles_degrees": [173.0], "iao_charge": 0.52}, {"atom": "C1", "bonds_angstrom": {"C286": 1.276, "Si16": 1.952, "Si30": 1.968, "Si20": 2.039}, "bond_angles_degrees": [93.1, 104.9, 110.8, 112.3, 116.1, 116.7], "iao_charge": -0.67, "iao_charge_in_the_clean_stack": -0.55}, {"atom": "O166", "bonds_angstrom": {"C286": 1.154, "Al251": 1.899}, "bond_angles_degrees": [144.8], "iao_charge": -0.27, "iao_charge_in_the_clean_stack": -0.68}, {"atom": "O239", "bonds_angstrom": {"Al210": 1.808, "Al251": 1.842, "Al267": 1.906}, "bond_angles_degrees": [91.9, 113.6, 124.1], "iao_charge": -0.87}, {"atom": "Al255", "bonds_angstrom": {"O240": 1.78, "O252": 1.79, "O262": 1.858, "O272": 1.859, "O227": 2.031}, "iao_charge": 1.31, "iao_charge_in_the_clean_stack": 1.29}], "new_bonds_angstrom": {"O166–C286": 1.15}, "broken_bonds_angstrom": {"C1–O166": 2.42, "O239–Al255": 2.72}, "largest_move_of_a_host_atom_angstrom": {"within 5 Å": 0.91, "beyond": 0.34}, "localised_orbitals": [{"eV": 2.43, "spin": "both", "filling": 0.0, "share_on_the_near_atoms": 0.73, "largest_shares": {"C286": 0.3, "O166": 0.12, "C1": 0.1, "Si20": 0.07}}, {"eV": 2.65, "spin": "both", "filling": 0.0, "share_on_the_near_atoms": 0.75, "largest_shares": {"C286": 0.32, "O166": 0.14, "C1": 0.09, "Si30": 0.08}}], "included_correction_for_periodic_images_eV": 0.39, "near_atoms_angstrom": {"O167": [-0.16, 0.54, 0.13], "Al263": [0.25, -0.77, -1.02], "C2": [-0.31, 0.36, 1.58], "Al214": [1.2, -0.43], "O283": [1.67, 0.34, -1.45], "O171": [0.34, -2.36, -0.03], "Si17": [-0.9, 2.21], "O174": [-1.21, -0.82, -2.16], "H169": [2.61, -0.46, 0.45], "Si16": [-2.05, 0.0, 2.2], "C8": [0.47, -2.58, 1.47], "Si18": [0.11, 2.09, 2.24], "C5": [2.64, -0.46, 1.54], "C286": [-2.4, -2.04, 0.46], "O166": [-2.21, -2.33, -0.64], "C6": [1.75, 2.46, 1.41], "O168": [-1.51, 3.05, 0.21], "C1": [-2.51, -1.83, 1.71], "Si20": [-1.14, -3.27, 2.18], "Al251": [-2.79, -2.09, -2.43], "Si30": [-4.33, -2.42, 2.17], "O227": [-3.21, -3.87, -2.21], "O239": [-3.4, -1.89, -4.16], "Al267": [-4.74, -0.65, -3.61], "Al210": [-2.38, -1.3, -5.53], "O252": [-1.76, -4.43, -4.42], "Al255": [-3.51, -4.61, -4.08], "O240": [-4.06, 4.76, -3.67], "O262": [-5.18, -4.04, -3.51], "O272": [-3.7, -4.93, -5.9]}}, "change of HSE06's formation energy in a cell of twice the area, eV": 0.02, "higher_forms_without_the_electronic_search": {"r²SCAN": [{"eV_higher": 0.7, "net_spin_moment_mu_B": 0, "new_bonds_angstrom": {"C1–C286": 1.44, "O166–C286": 1.23, "O171–C286": 1.35, "O239–Al251": 1.88}, "broken_bonds_angstrom": {"C1–O166": 2.29, "C8–O171": 2.46, "O171–Al207": 2.76, "O239–Al255": 2.74}}, {"eV_higher": 1.32, "net_spin_moment_mu_B": 0, "new_bonds_angstrom": {"C13–C286": 1.26, "Si28–C286": 2.04, "Al176–O282": 1.97, "O256–Al261": 1.83, "Al261–C286": 1.95}, "broken_bonds_angstrom": {"C13–Si28": 2.43, "C13–Al261": 3.19, "Al176–O256": 2.59}}, {"eV_higher": 2.05, "net_spin_moment_mu_B": 0, "new_bonds_angstrom": {"C1–C286": 1.43, "C13–C286": 1.52, "Si16–C286": 2.06, "Si20–O166": 2.03, "O170–Al244": 2.24, "Al176–O282": 2.27, "O178–Al251": 1.89, "Al261–C286": 1.97}, "broken_bonds_angstrom": {"C1–Si20": 2.77, "O178–Al183": 2.68}}, {"eV_higher": 2.16, "net_spin_moment_mu_B": 0, "new_bonds_angstrom": {"C1–C286": 1.42, "C13–C286": 1.52, "Si16–C286": 2.08, "Al261–C286": 1.94}, "broken_bonds_angstrom": {"C1–Si20": 3.06}}]}}, {"charge": "+1", "formation_energy_eV": {"HSE06": 1.41, "HISS": 1.13, "r²SCAN": 1.69}, "in_HSE06": {"net_spin_moment_mu_B": 1, "atoms": [{"atom": "C286", "bonds_angstrom": {"O166": 1.221, "C1": 1.366}, "bond_angles_degrees": [132.3], "iao_charge": 0.31}, {"atom": "C1", "bonds_angstrom": {"C286": 1.366, "Si16": 1.903, "Si20": 1.921, "Si30": 1.937}, "bond_angles_degrees": [102.1, 104.0, 109.2, 109.8, 113.1, 117.6], "iao_charge": -0.76, "iao_charge_in_the_clean_stack": -0.55}, {"atom": "O166", "bonds_angstrom": {"C286": 1.221, "Al251": 1.86}, "bond_angles_degrees": [119.8], "iao_charge": -0.38, "iao_charge_in_the_clean_stack": -0.68}, {"atom": "O239", "bonds_angstrom": {"Al210": 1.801, "Al251": 1.883, "Al267": 1.902}, "bond_angles_degrees": [92.2, 112.5, 125.3], "iao_charge": -0.87}, {"atom": "Al255", "bonds_angstrom": {"O240": 1.784, "O252": 1.797, "O262": 1.863, "O272": 1.873, "O227": 1.977}, "iao_charge": 1.3, "iao_charge_in_the_clean_stack": 1.29}], "new_bonds_angstrom": {"C1–C286": 1.37, "O166–C286": 1.22, "O239–Al251": 1.88}, "broken_bonds_angstrom": {"C1–O166": 2.37, "O239–Al255": 2.71}, "largest_move_of_a_host_atom_angstrom": {"beyond": 0.36}, "hirshfeld_spins": {"C286": 0.53, "O166": 0.15, "C1": 0.1}, "hyperfine_couplings_MHz": [{"atom": "C286", "isotope": "C-13", "isotropic": 328.8, "principal_values": [265.0, 273.2, 448.2]}, {"atom": "C1", "isotope": "C-13", "isotropic": 49.2, "principal_values": [33.6, 38.8, 75.1]}, {"atom": "O166", "isotope": "O-17", "isotropic": -16.2, "principal_values": [-70.0, 7.8, 13.6]}, {"atom": "Si20", "isotope": "Si-29", "isotropic": -29.9, "principal_values": [-43.9, -23.0, -22.6]}], "localised_orbitals": [{"eV": 2.22, "spin": "down", "filling": 0.0, "share_on_the_near_atoms": 0.85, "largest_shares": {"C286": 0.47, "O166": 0.11, "C1": 0.09}}, {"eV": 2.8, "spin": "up", "filling": 0.0, "largest_shares": {"C286": 0.38, "O166": 0.14, "C1": 0.08, "Si30": 0.07}}, {"eV": 3.17, "spin": "down", "filling": 0.0, "share_on_the_near_atoms": 0.66, "largest_shares": {"C286": 0.29, "O166": 0.1, "Si30": 0.06, "C1": 0.06}}], "included_correction_for_periodic_images_eV": 0.09, "near_atoms_angstrom": {"O167": [-0.16, 0.55, 0.14], "Al263": [0.22, -0.77, -0.99], "C2": [-0.32, 0.37, 1.6], "Al214": [1.18, -0.42], "O283": [0.34, -1.46], "O171": [0.36, -2.36, -0.03], "Si17": [-0.9, 2.21], "O174": [-1.22, -0.83, -2.13], "H169": [2.61, -0.46, 0.45], "C8": [0.46, -2.57], "Si16": [-2.07, -0.05, 2.19], "C286": [-2.5, 0.29], "Si18": [0.1, 2.09, 2.24], "C5": [2.63, -0.45, 1.55], "C6": [1.74, 2.47, 1.41], "O168": [-1.52, 3.05, 0.22], "O166": [-2.25, -2.51, -0.6], "C1": [-2.46, -1.83, 1.65], "Si20": [-1.21, -3.2, 2.14], "Al251": [-2.78, -2.13, -2.35], "Si30": [-4.26, -2.39, 2.13], "O227": [-3.23, -3.92, -2.23], "O239": [-3.38, -1.92, -4.12], "Al267": [-4.72, -0.68, -3.59], "Al210": [-2.38, -1.31, -5.49], "O252": [-1.75, -4.46, -4.44], "Al255": [-3.5, -4.62, -4.06], "O240": [-4.06, 4.73, -3.68], "O262": [-5.2, -4.07, -3.52], "O272": [-3.7, -4.93, -5.9]}}, "change of HSE06's formation energy in a cell of twice the area, eV": 0.0, "higher_forms_without_the_electronic_search": {"r²SCAN": [{"net_spin_moment_mu_B": 1, "new_bonds_angstrom": {"C13–C286": 1.34, "O256–Al261": 1.94, "Al261–C286": 1.94}, "broken_bonds_angstrom": {"C13–Al261": 2.86}}]}}, {"charge": "0", "formation_energy_eV": {"HSE06": -0.18, "HISS": -0.14, "r²SCAN": -0.16}, "in_HSE06": {"net_spin_moment_mu_B": 0, "atoms": [{"atom": "C286", "bonds_angstrom": {"O167": 1.268, "O171": 1.293, "C2": 1.457}, "bond_angles_degrees": [114.8, 120.9, 124.0], "iao_charge": 0.59}, {"atom": "C2", "bonds_angstrom": {"C286": 1.457, "Si17": 1.918, "Si16": 1.929, "Si18": 1.953}, "bond_angles_degrees": [100.7, 105.5, 109.6, 111.2, 111.9, 118.0], "iao_charge_in_the_clean_stack": -0.58}, {"atom": "O167", "bonds_angstrom": {"C286": 1.268, "Al214": 1.827}, "bond_angles_degrees": [124.8], "iao_charge": -0.52, "iao_charge_in_the_clean_stack": -0.64}, {"atom": "C8", "bonds_angstrom": {"Si17": 1.855, "Si20": 1.856, "Si24": 1.857, "Al207": 1.973}, "bond_angles_degrees": [94.7, 100.2, 106.1, 109.7, 112.8, 132.4], "iao_charge": -1.11, "iao_charge_in_the_clean_stack": -0.56}, {"atom": "O171", "bonds_angstrom": {"C286": 1.293, "Al263": 1.808}, "bond_angles_degrees": [122.8], "iao_charge": -0.53, "iao_charge_in_the_clean_stack": -0.62}, {"atom": "Al263", "bonds_angstrom": {"O212": 1.786, "O247": 1.79, "O174": 1.805, "O171": 1.808}, "bond_angles_degrees": [89.1, 91.1, 111.4, 111.9, 126.0, 131.7], "iao_charge": 1.35, "iao_charge_in_the_clean_stack": 1.36}, {"atom": "Al207", "bonds_angstrom": {"O170": 1.772, "O178": 1.797, "O237": 1.914, "C8": 1.973}, "bond_angles_degrees": [94.5, 100.6, 100.9, 104.1, 111.6, 136.3], "iao_charge": 1.17}, {"atom": "Al183", "bonds_angstrom": {"O252": 1.781, "O282": 1.819, "O276": 1.838, "O178": 1.846}, "bond_angles_degrees": [87.8, 92.8, 110.8, 113.5, 123.6, 125.7], "iao_charge": 1.35, "iao_charge_in_the_clean_stack": 1.34}], "new_bonds_angstrom": {"C2–C286": 1.46, "C8–Al207": 1.97, "O167–C286": 1.27, "O171–C286": 1.29, "Al195–O283": 1.89, "O212–Al263": 1.79, "O218–Al228": 2.29, "Al222–O282": 1.74, "O247–Al263": 1.79}, "broken_bonds_angstrom": {"C2–O167": 2.37, "C8–O171": 2.78, "O167–Al263": 2.88, "O171–Al207": 2.62, "Al183–O212": 2.56, "Al207–O282": 3.22, "Al222–O247": 3.17, "Al263–O283": 3.67}, "largest_move_of_a_host_atom_angstrom": {"within 5 Å": 1.59}, "localised_orbitals": [{"eV": 3.57, "spin": "both", "filling": 0.0, "share_on_the_near_atoms": 0.65, "largest_shares": {"C286": 0.27, "O167": 0.09, "O171": 0.08, "C2": 0.04}}], "included_correction_for_periodic_images_eV": -0.01, "near_atoms_angstrom": {"C286": [0.0, 0.0, 0.0], "O167": [0.11, 1.02, -0.74], "O171": [0.26, -1.12, -0.59], "C2": [-0.27, 0.13, 1.43], "Si17": [0.97, -1.15, 2.14], "H169": [2.63, -0.59, 0.45], "Al263": [0.14, -1.35, -2.38], "Al214": [2.23, -0.65], "Si18": [0.12, 1.93, 2.08], "Si16": [-2.05, -0.26, 2.05], "O174": [-1.59, -0.85, -2.29], "C5": [2.65, -0.56, 1.54], "O166": [-2.32, -2.16, 0.06], "C6": [1.79, 2.41, 1.35], "C8": [0.51, -2.85, 1.58], "O168": [-1.64, 3.04, 0.2], "O283": [2.35, 1.57, -2.04], "O247": [1.44, -0.47, -3.24], "Al207": [0.47, -3.7, -0.2], "O237": [1.9, -3.07, -1.31], "Si20": [-1.19, -3.28, 2.18], "O212": [0.36, -2.78, -3.41], "O178": [-4.23, -1.37], "Si24": [1.82, -3.99, 2.26], "O170": [1.26, -5.25, 0.15], "O276": [-1.22, 4.22, -3.31], "Al183": [-0.75, -5.05, -3.02], "O282": [1.07, -5.17, -3.01], "O252": [-1.68, -4.19, -4.26]}}, "higher_forms_without_the_electronic_search": {"r²SCAN": [{"eV_higher": 1.64, "net_spin_moment_mu_B": 0, "new_bonds_angstrom": {"C1–C286": 1.39, "O166–Al249": 2.21, "O166–C286": 1.29, "Al195–O283": 2.04, "O239–Al251": 1.88, "Al263–C286": 1.93}, "broken_bonds_angstrom": {"C1–O166": 2.34, "Al209–O252": 2.45, "O239–Al255": 2.83, "Al263–O283": 3.8}}, {"eV_higher": 1.77, "net_spin_moment_mu_B": 0, "new_bonds_angstrom": {"C1–C286": 1.26, "Si16–C286": 2.01, "O166–Al207": 1.87, "O166–Al249": 2.28, "O166–Al263": 1.91, "O170–Al244": 2.14, "Al176–O178": 2.03, "Al195–O283": 2.03, "Al197–O278": 2.19, "Al208–O230": 2.27, "O239–Al251": 1.89, "Al254–O282": 1.96, "Al263–C286": 1.97}, "broken_bonds_angstrom": {"C1–Si16": 2.32, "C1–O166": 3.23, "Al207–O282": 3.44, "Al209–O252": 2.42, "O239–Al255": 2.86, "Al263–O283": 3.91}}, {"net_spin_moment_mu_B": 0, "new_bonds_angstrom": {"C1–C286": 1.4, "O166–Al249": 1.83, "O166–C286": 1.32, "Al176–O178": 2.0, "Al195–O283": 1.97, "Al197–O278": 2.18, "O225–Al263": 1.77, "O239–Al251": 1.88, "O256–Al261": 1.89, "Al263–C286": 1.95}, "broken_bonds_angstrom": {"C1–O166": 2.37, "O171–Al263": 2.88, "Al176–O225": 2.97, "Al209–O252": 2.48, "O239–Al255": 2.93, "Al249–O256": 3.27, "Al263–O283": 3.83}}, {"eV_higher": 2.7, "net_spin_moment_mu_B": 0, "new_bonds_angstrom": {"C1–C286": 1.42, "O166–C286": 1.33, "O239–Al251": 1.88, "Al245–C286": 2.34}, "broken_bonds_angstrom": {"C1–O166": 2.3, "O239–Al255": 2.66, "Al263–O283": 3.31}}, {"eV_higher": 2.74, "net_spin_moment_mu_B": 0, "new_bonds_angstrom": {"C1–C286": 1.44, "O239–Al251": 1.93, "Al245–C286": 2.29}, "broken_bonds_angstrom": {"C1–O166": 2.29, "O239–Al255": 2.65}}, {"eV_higher": 2.87, "net_spin_moment_mu_B": 0, "new_bonds_angstrom": {"C1–C286": 1.4, "O166–Al249": 2.06, "O166–C286": 1.32, "Al251–C286": 1.97}, "broken_bonds_angstrom": {"C1–O166": 2.29}}, {"eV_higher": 2.99, "net_spin_moment_mu_B": 0, "new_bonds_angstrom": {"C1–Al263": 1.99, "C1–C286": 1.37, "Si30–C286": 1.83, "O166–Al245": 2.06, "O239–Al251": 1.97}, "broken_bonds_angstrom": {"C1–Si30": 2.86, "C1–O166": 2.31, "Al188–O219": 2.42, "O239–Al255": 2.51, "Al263–O283": 3.55}}, {"eV_higher": 4.57, "net_spin_moment_mu_B": 0, "new_bonds_angstrom": {"C13–C286": 1.45, "Al245–C286": 2.33, "Al261–C286": 1.89}, "broken_bonds_angstrom": {"C13–Al261": 2.56}}]}}, {"charge": "−1", "formation_energy_eV": {"HSE06": 2.82, "HISS": 3.12, "r²SCAN": 2.3}, "in_HSE06": {"net_spin_moment_mu_B": 1, "atoms": [{"atom": "C286", "bonds_angstrom": {"O167": 1.334, "O171": 1.415, "C2": 1.503}, "bond_angles_degrees": [107.8, 119.7, 121.7], "iao_charge": 0.31}, {"atom": "C2", "bonds_angstrom": {"C286": 1.503, "Si17": 1.885, "Si16": 1.891, "Si18": 1.93}, "bond_angles_degrees": [104.5, 106.3, 108.9, 109.6, 110.8, 116.7], "iao_charge_in_the_clean_stack": -0.58}, {"atom": "O167", "bonds_angstrom": {"C286": 1.334, "Al214": 1.776}, "bond_angles_degrees": [130.0], "iao_charge": -0.6, "iao_charge_in_the_clean_stack": -0.64}, {"atom": "C8", "bonds_angstrom": {"Si20": 1.844, "Si17": 1.851, "Al207": 1.963}, "bond_angles_degrees": [97.3, 101.5, 108.5, 111.1, 113.3, 124.5], "iao_charge": -1.13, "iao_charge_in_the_clean_stack": -0.56}, {"atom": "O171", "bonds_angstrom": {"C286": 1.415, "Al263": 1.76, "Al207": 2.204}, "bond_angles_degrees": [99.6, 111.9, 142.9], "iao_charge": -0.63, "iao_charge_in_the_clean_stack": -0.62}, {"atom": "Al263", "bonds_angstrom": {"O171": 1.76, "O212": 1.803, "O247": 1.805, "O174": 1.812}, "bond_angles_degrees": [89.6, 93.0, 109.7, 116.1, 125.5, 126.3], "iao_charge": 1.34, "iao_charge_in_the_clean_stack": 1.36}, {"atom": "Al183", "bonds_angstrom": {"O252": 1.792, "O282": 1.824, "O178": 1.845, "O276": 1.851}, "bond_angles_degrees": [86.9, 93.3, 109.4, 113.1, 121.8, 129.3], "iao_charge": 1.35, "iao_charge_in_the_clean_stack": 1.34}, {"atom": "O212", "bonds_angstrom": {"Al222": 1.734, "Al263": 1.803, "Al209": 1.813}, "bond_angles_degrees": [110.9, 120.2, 122.5], "iao_charge_in_the_clean_stack": -0.92}], "new_bonds_angstrom": {"C2–C286": 1.5, "C8–Al207": 1.96, "O167–C286": 1.33, "O171–C286": 1.41, "Al195–O283": 1.88, "O212–Al263": 1.8, "Al222–O282": 1.74, "O247–Al263": 1.8}, "broken_bonds_angstrom": {"C2–O167": 2.45, "C8–O171": 2.71, "O167–Al263": 2.68, "Al183–O212": 2.59, "Al207–O282": 3.3, "Al222–O247": 3.18, "Al263–O283": 3.69}, "largest_move_of_a_host_atom_angstrom": {"within 5 Å": 1.65, "beyond": 0.78}, "hirshfeld_spins": {"C286": 0.5, "O167": 0.12, "O171": 0.09}, "hyperfine_couplings_MHz": [{"atom": "C286", "isotope": "C-13", "isotropic": 249.4, "principal_values": [180.4, 181.1, 386.7]}, {"atom": "O167", "isotope": "O-17", "isotropic": -39.4, "principal_values": [-74.6, -22.6, -21.1]}, {"atom": "Si16", "isotope": "Si-29", "isotropic": -64.6, "principal_values": [-72.5, -60.8, -60.5]}, {"atom": "O171", "isotope": "O-17", "isotropic": -11.5, "principal_values": [-39.3, 1.6, 3.3]}], "localised_orbitals": [{"eV": 1.9, "spin": "up", "filling": 1.0, "share_on_the_near_atoms": 0.88, "largest_shares": {"C286": 0.43, "O167": 0.12, "O171": 0.1, "C2": 0.09}}], "included_correction_for_periodic_images_eV": 0.14, "near_atoms_angstrom": {"C286": [-0.24, -0.11, -0.05], "O167": [0.11, 0.9], "O171": [0.27, -1.31, -0.6], "C2": [-0.3, 0.12, 1.44], "Si17": [-1.1, 2.15], "Al214": [1.36, 2.14, -0.66], "H169": [2.58, -0.59, 0.45], "Al263": [0.15, -1.32, -2.35], "Si18": [0.11, 1.9, 2.06], "Si16": [-2.04, -0.27, 2.05], "O174": [-1.6, -0.87, -2.33], "C5": [2.64, -0.56, 1.54], "O166": [-2.34, -2.28, 0.07], "C6": [1.77, 2.4, 1.33], "C8": [0.51, -2.83, 1.64], "O168": [-1.64, 3.02, 0.19], "Al207": [0.49, -3.47, -0.22], "O283": [2.34, 1.63, -2.05], "O247": [1.45, -0.45, -3.25], "Si20": [-1.19, -3.27, 2.2], "O212": [0.4, -2.75, -3.42], "O178": [-0.77, -4.15, -1.35], "Si24": [1.8, -3.97, 2.26], "Al222": [-3.6, -3.0], "O276": [-1.2, 4.24, -3.31], "Al209": [-0.29, -2.76, -5.1], "Al183": [-0.75, -5.03, -2.97], "O282": [1.07, -5.16, -3.0], "O252": [-4.18, -4.26]}}, "higher_forms_without_the_electronic_search": {"HSE06": [{"eV_higher": 0.23, "net_spin_moment_mu_B": 1, "new_bonds_angstrom": {"C1–C286": 1.4, "O166–Al249": 2.21, "O166–C286": 1.27, "Al195–O283": 1.86, "Al197–O278": 2.25, "O239–Al251": 1.9, "Al263–C286": 1.98}, "broken_bonds_angstrom": {"C1–O166": 2.32, "C2–O167": 2.57, "Al209–O252": 2.46, "O239–Al255": 2.78, "Al263–O283": 4.0}}], "r²SCAN": [{"eV_higher": 0.08, "net_spin_moment_mu_B": 1, "new_bonds_angstrom": {"C1–C286": 1.4, "O166–Al249": 2.18, "O166–C286": 1.29, "Al195–O283": 1.86, "Al197–O278": 2.21, "Al208–O230": 2.23, "O239–Al251": 1.91, "Al263–C286": 1.98}, "broken_bonds_angstrom": {"C1–O166": 2.32, "C2–O167": 2.59, "Al209–O252": 2.45, "O239–Al255": 2.77, "Al263–O283": 4.0}}, {"eV_higher": 0.39, "net_spin_moment_mu_B": 1, "new_bonds_angstrom": {"C1–C286": 1.32, "Si16–C286": 1.95, "O156–Al248": 2.13, "O166–Al207": 1.87, "O166–Al249": 2.18, "O166–Al263": 1.95, "O170–Al244": 2.13, "Al176–O178": 2.03, "Al195–O283": 2.02, "Al197–O278": 2.19, "Al208–O230": 2.27, "O239–Al251": 1.9, "Al254–O282": 1.95, "Al263–C286": 1.93}, "broken_bonds_angstrom": {"C1–O166": 3.19, "Al207–O282": 3.47, "Al209–O252": 2.42, "O239–Al255": 2.84, "Al263–O283": 3.96}}, {"eV_higher": 0.83, "net_spin_moment_mu_B": 1, "new_bonds_angstrom": {"C1–C286": 1.41, "O166–C286": 1.27, "Al176–O178": 2.1, "Al195–O283": 2.01, "Al197–O278": 2.19, "Al222–O282": 2.27, "O239–Al251": 1.9, "Al263–C286": 1.96}, "broken_bonds_angstrom": {"C1–O166": 2.29, "C8–O171": 2.74, "Al209–O252": 2.45, "O239–Al255": 2.89, "Al263–O283": 3.84}}, {"net_spin_moment_mu_B": 1, "new_bonds_angstrom": {"C1–C286": 1.33, "O166–Al207": 1.74, "O166–Al249": 1.82, "O170–Al244": 2.08, "Al176–O178": 2.01, "O178–Al270": 2.0, "Al251–C286": 1.95, "Al254–O282": 1.87}, "broken_bonds_angstrom": {"C1–O166": 3.45, "O178–Al249": 2.99, "Al207–O282": 3.68}}, {"eV_higher": 1.19, "net_spin_moment_mu_B": 1, "new_bonds_angstrom": {"C1–C286": 1.44, "O166–Al249": 2.01, "O166–C286": 1.39, "O239–Al251": 1.93, "Al263–C286": 1.89}, "broken_bonds_angstrom": {"C1–O166": 2.42, "O239–Al255": 2.72, "Al263–O283": 3.42}}, {"eV_higher": 2.63, "net_spin_moment_mu_B": 1, "new_bonds_angstrom": {"O166–Al249": 2.07, "O166–C286": 1.38, "O239–Al251": 1.99, "Al245–C286": 2.07}, "broken_bonds_angstrom": {"C1–O166": 2.36, "O216–Al245": 2.51, "O239–Al255": 2.65}}, {"eV_higher": 2.98, "net_spin_moment_mu_B": 1, "new_bonds_angstrom": {"C1–Al263": 1.96, "C1–C286": 1.41, "Si30–C286": 1.77, "O166–Al245": 1.91, "O166–C286": 1.36, "O184–Al210": 2.12, "O239–Al251": 2.14}, "broken_bonds_angstrom": {"C1–Si30": 2.85, "C1–O166": 2.36, "Al188–O219": 2.5, "Al263–O283": 3.58}}]}}, {"charge": "−2", "formation_energy_eV": {"HSE06": 4.1, "HISS": 4.82, "r²SCAN": 3.1}, "in_HSE06": {"net_spin_moment_mu_B": 0, "atoms": [{"atom": "C286", "bonds_angstrom": {"O166": 1.274, "C1": 1.406, "Al263": 2.008}, "bond_angles_degrees": [113.5, 118.9, 123.3], "iao_charge": 0.09}, {"atom": "C1", "bonds_angstrom": {"C286": 1.406, "Si30": 1.878, "Si16": 1.88, "Si20": 1.92}, "bond_angles_degrees": [97.2, 100.3, 109.7, 115.3, 116.2, 116.7], "iao_charge": -0.78, "iao_charge_in_the_clean_stack": -0.55}, {"atom": "O166", "bonds_angstrom": {"C286": 1.274, "Al251": 1.849, "Al249": 2.107}, "bond_angles_degrees": [102.0, 118.3, 135.7], "iao_charge": -0.47, "iao_charge_in_the_clean_stack": -0.68}, {"atom": "C2", "bonds_angstrom": {"Si17": 1.827, "Si16": 1.831, "Si18": 1.859, "Al263": 2.108}, "bond_angles_degrees": [97.9, 98.5, 107.0, 108.3, 112.9, 131.8], "iao_charge": -1.13, "iao_charge_in_the_clean_stack": -0.58}, {"atom": "O167", "bonds_angstrom": {"Al263": 1.765, "Al214": 1.781, "Al277": 2.039}, "bond_angles_degrees": [95.2, 131.7, 132.3], "iao_charge": -0.9, "iao_charge_in_the_clean_stack": -0.64}, {"atom": "Al209", "bonds_angstrom": {"O212": 1.723, "O242": 1.803, "O182": 1.811, "O250": 1.842, "O204": 1.915}, "iao_charge": 1.3}, {"atom": "O252", "bonds_angstrom": {"Al183": 1.789, "Al255": 1.804, "Al233": 1.918}, "bond_angles_degrees": [98.1, 122.9, 132.4], "iao_charge": -0.9, "iao_charge_in_the_clean_stack": -0.87}, {"atom": "O239", "bonds_angstrom": {"Al210": 1.824, "Al267": 1.855, "Al251": 1.917}, "bond_angles_degrees": [90.0, 100.7, 117.3], "iao_charge": -0.88}], "new_bonds_angstrom": {"C1–C286": 1.41, "C2–Al263": 2.11, "O166–Al249": 2.11, "O166–C286": 1.27, "O167–Al277": 2.04, "O184–Al210": 2.09, "Al195–O283": 1.87, "Al197–O278": 2.13, "Al208–O230": 2.1, "O226–Al268": 2.04, "O239–Al251": 1.92, "Al263–C286": 2.01}, "broken_bonds_angstrom": {"C1–O166": 2.31, "C2–O167": 2.85, "Al209–O252": 2.57, "O239–Al255": 2.62, "Al263–O283": 4.03}, "largest_move_of_a_host_atom_angstrom": {"within 5 Å": 1.4, "beyond": 1.46}, "localised_orbitals": [{"eV": 3.84, "spin": "both", "filling": 0.0, "share_on_the_near_atoms": 0.68, "largest_shares": {"C286": 0.31, "O166": 0.09, "C1": 0.06}}], "included_correction_for_periodic_images_eV": 0.43, "near_atoms_angstrom": {"Al263": [-0.62, -0.7, -0.34], "O167": [-0.02, 0.71, -1.22], "C2": [-0.37, 0.19], "Al214": [1.23, 1.91, -0.83], "O171": [0.24, -2.42, 0.11], "Si17": [0.9, 2.21], "H169": [2.52, -0.56, 0.45], "O174": [-1.46, -1.03, -2.07], "Si18": [0.08, 1.92, 2.07], "C286": [-2.19, -1.76, 0.33], "Si16": [-2.04, -0.15, 2.22], "C5": [2.61, -0.53, 1.55], "Al277": [-1.47, 0.66, -2.66], "C8": [0.43, -2.67, 1.57], "C6": [2.38, 1.29], "O168": [-1.59, 3.0, 0.18], "O283": [2.34, 1.35, -2.15], "C1": [-2.5, -1.9], "O166": [-2.58, -2.66, -0.48], "Si20": [-1.24, -3.26, 2.2], "Al251": [-2.79, -2.2, -2.26], "O250": [-0.54, -0.99, -4.68], "O212": [0.3, -3.22, -3.69], "Si30": [-4.24, -2.46, 2.11], "Al249": [-2.44, -4.76, -0.59], "O239": [-3.31, -2.04, -4.1], "Al210": [-2.22, -1.06, -5.19], "Al183": [-0.49, -4.89, -3.25], "Al267": [-4.58, -0.78, -3.64], "Al209": [-0.13, -2.68, -5.27], "O252": [-1.77, -4.48, -4.43], "O242": [1.44, -2.21, -6.02], "O182": [-1.59, -2.47, -6.32], "Al255": [-3.52, -4.66, -4.06], "O204": [0.09, -4.35, -6.17], "Al233": [-1.87, -4.62, -6.34]}}, "change of HSE06's formation energy in a cell of twice the area, eV": 0.12, "higher_forms_without_the_electronic_search": {"r²SCAN": [{"eV_higher": 0.56, "net_spin_moment_mu_B": 0, "new_bonds_angstrom": {"C1–C286": 1.4, "C8–Al207": 2.1, "O166–Al249": 2.14, "O166–C286": 1.3, "O171–Al222": 1.75, "O192–Al281": 1.9, "Al195–O283": 1.98, "Al197–O278": 2.14, "Al208–O230": 2.17, "O218–Al228": 2.21, "O226–Al268": 2.16, "O239–Al251": 1.87, "Al254–O282": 2.12, "Al263–C286": 1.96}, "broken_bonds_angstrom": {"C1–O166": 2.37, "C8–O171": 2.87, "O192–Al222": 3.25, "Al207–O282": 3.68, "Al209–O252": 2.46, "O238–Al281": 2.97, "O239–Al255": 2.88, "Al263–O283": 3.79}}, {"eV_higher": 0.62, "net_spin_moment_mu_B": 0, "new_bonds_angstrom": {"C1–C286": 1.41, "C8–Al207": 2.16, "O166–C286": 1.27, "Al176–O178": 2.09, "Al195–O283": 2.02, "Al197–O278": 2.22, "O239–Al251": 1.92, "Al254–O282": 1.96, "Al263–C286": 1.96}, "broken_bonds_angstrom": {"C1–O166": 2.29, "C8–O171": 2.94, "Al207–O282": 3.66, "O239–Al255": 2.89, "Al263–O283": 3.84}}, {"eV_higher": 1.12, "net_spin_moment_mu_B": 0, "new_bonds_angstrom": {"C1–C286": 1.26, "C2–Al263": 2.15, "Si16–C286": 2.14, "O166–Al207": 1.79, "O166–Al249": 1.82, "O167–Al277": 2.12, "O170–Al244": 2.14, "Al176–O178": 1.98, "Al195–O283": 1.88, "Al197–O278": 2.14, "Al208–O230": 2.07, "O226–Al268": 2.1, "O239–Al251": 1.97, "Al254–O282": 1.87, "Al263–C286": 2.04}, "broken_bonds_angstrom": {"C1–O166": 3.23, "C2–O167": 2.83, "O178–Al249": 2.77, "Al207–O282": 3.68, "Al209–O252": 2.45, "O239–Al255": 2.64, "Al263–O283": 3.94}}, {"net_spin_moment_mu_B": 0, "new_bonds_angstrom": {"C1–C286": 1.43, "C2–Al263": 2.08, "O166–Al249": 2.22, "O166–C286": 1.3, "O167–Al277": 2.13, "O184–Al210": 2.05, "Al195–O283": 1.86, "Al197–O278": 2.2, "Al208–O230": 2.12, "O226–Al268": 2.06, "O239–Al251": 1.92, "Al245–C286": 2.35}, "broken_bonds_angstrom": {"C1–O166": 2.27, "C2–O167": 2.86, "Al209–O252": 2.56, "O239–Al255": 2.59, "Al263–O283": 3.93}}, {"eV_higher": 1.36, "net_spin_moment_mu_B": 0, "new_bonds_angstrom": {"C1–C286": 1.42, "C2–Al263": 2.11, "O166–Al263": 1.98, "O166–C286": 1.3, "O167–Al277": 2.05, "O184–Al210": 2.12, "Al195–O283": 1.88, "Al208–O230": 2.19, "O226–Al268": 2.07, "O239–Al251": 1.93, "Al249–C286": 2.17}, "broken_bonds_angstrom": {"C1–O166": 2.26, "C2–O167": 2.8, "Al209–O252": 2.57, "O239–Al255": 2.61, "Al263–O283": 4.0}}, {"eV_higher": 1.69, "net_spin_moment_mu_B": 2, "new_bonds_angstrom": {"C1–C286": 1.41, "Si16–C286": 2.07, "O156–Al248": 2.12, "O166–Al249": 2.15, "O166–Al263": 1.99, "O170–Al244": 2.12, "Al176–O178": 2.01, "Al195–O283": 2.02, "Al197–O278": 2.17, "O239–Al251": 1.93, "Al254–O282": 1.93, "Al263–C286": 1.89}, "broken_bonds_angstrom": {"C1–O166": 3.37, "Al207–O282": 3.5, "Al209–O252": 2.43, "O239–Al255": 2.82, "Al263–O283": 3.97}}, {"eV_higher": 3.28, "net_spin_moment_mu_B": 0, "new_bonds_angstrom": {"C1–C286": 1.52, "O166–Al245": 1.87, "O166–C286": 1.45, "O184–Al210": 2.1, "Al197–O278": 2.21, "O226–Al268": 2.25, "O239–Al251": 2.04, "Al249–C286": 2.06, "O256–Al261": 2.02, "Al263–C286": 1.92}, "broken_bonds_angstrom": {"C1–O166": 2.44, "Al188–O219": 2.61, "Al249–O256": 3.16, "Al263–O283": 3.53}}]}}, {"charge": "−3", "formation_energy_eV": {"HSE06": 6.55, "HISS": 7.49, "r²SCAN": 4.86}, "in_HSE06": {"net_spin_moment_mu_B": 1, "atoms": [{"atom": "C286", "bonds_angstrom": {"O166": 1.283, "C1": 1.406, "Al263": 2.018}, "bond_angles_degrees": [100.8, 121.2, 135.8], "iao_charge": 0.1}, {"atom": "C2", "bonds_angstrom": {"Si16": 1.832, "Si17": 1.852, "Si18": 1.855}, "bond_angles_degrees": [112.1, 117.0, 117.1], "iao_charge": -0.84, "iao_charge_in_the_clean_stack": -0.58}, {"atom": "C1", "bonds_angstrom": {"C286": 1.406, "Si16": 1.877, "Si30": 1.893, "Si20": 1.963}, "bond_angles_degrees": [97.1, 100.5, 109.6, 113.4, 115.0, 120.4], "iao_charge": -0.78, "iao_charge_in_the_clean_stack": -0.55}, {"atom": "O166", "bonds_angstrom": {"C286": 1.283, "Al251": 1.903, "Al249": 2.129}, "bond_angles_degrees": [104.6, 119.7, 135.7], "iao_charge": -0.46, "iao_charge_in_the_clean_stack": -0.68}, {"atom": "O167", "bonds_angstrom": {"Al263": 1.681, "Al214": 1.722}, "bond_angles_degrees": [159.7], "iao_charge": -0.91, "iao_charge_in_the_clean_stack": -0.64}, {"atom": "C8", "bonds_angstrom": {"Si20": 1.835, "Si17": 1.858, "Si24": 1.86, "Al207": 2.088}, "bond_angles_degrees": [96.0, 102.7, 106.8, 110.4, 110.9, 128.8], "iao_charge": -1.12, "iao_charge_in_the_clean_stack": -0.56}, {"atom": "O171", "bonds_angstrom": {"Al263": 1.714, "Al222": 1.74, "Al207": 1.853}, "bond_angles_degrees": [93.2, 131.2, 135.6], "iao_charge": -0.93, "iao_charge_in_the_clean_stack": -0.62}, {"atom": "O157", "bonds_angstrom": {"Si142": 1.646, "Al248": 1.817}, "bond_angles_degrees": [127.0], "iao_charge": -0.87}], "new_bonds_angstrom": {"C1–C286": 1.41, "C8–Al207": 2.09, "O166–Al249": 2.13, "O171–Al222": 1.74, "O192–Al281": 1.89, "Al195–O283": 1.86, "Al197–O278": 2.03, "Al208–O230": 2.19, "O226–Al268": 1.96, "O239–Al251": 1.89, "Al254–O282": 2.14, "Al263–C286": 2.02}, "broken_bonds_angstrom": {"C1–O166": 2.34, "C2–O167": 2.6, "C8–O171": 2.85, "O157–Al268": 2.43, "O192–Al222": 3.39, "Al207–O282": 3.74, "Al209–O252": 2.41, "O238–Al281": 2.98, "O239–Al255": 2.82, "Al248–O278": 2.53, "Al263–O283": 3.93}, "largest_move_of_a_host_atom_angstrom": {"within 5 Å": 1.34, "beyond": 1.49}, "hirshfeld_spins": {"C2": 0.51, "O167": 0.11}, "hyperfine_couplings_MHz": [{"atom": "C2", "isotope": "C-13", "isotropic": 99.0, "principal_values": [39.3, 39.6, 218.2]}, {"atom": "O167", "isotope": "O-17", "isotropic": -43.6, "principal_values": [-83.6, -24.0, -23.3]}, {"atom": "C286", "isotope": "C-13", "isotropic": 34.7, "principal_values": [28.9, 31.2, 44.1]}, {"atom": "C32", "isotope": "C-13", "isotropic": 24.1, "principal_values": [19.3, 19.5, 33.4]}], "localised_orbitals": [{"eV": 2.76, "spin": "down", "filling": 0.0, "share_on_the_near_atoms": 0.63, "largest_shares": {"C2": 0.43, "O167": 0.1}}, {"eV": 3.58, "spin": "up", "filling": 0.0, "share_on_the_near_atoms": 0.78, "largest_shares": {"C286": 0.39, "O166": 0.12, "C1": 0.06}}, {"eV": 3.67, "spin": "down", "filling": 0.0, "share_on_the_near_atoms": 0.76, "largest_shares": {"C286": 0.35, "O166": 0.1, "C1": 0.06}}], "near_atoms_angstrom": {"O167": [0.03, 0.93, -0.73], "Al263": [-0.77, -0.55, -0.72], "C2": [-0.32, 0.22, 1.74], "O171": [0.17, -1.92, -1.15], "Si17": [-1.07, 2.11], "Al214": [1.32, 2.07, -0.74], "H169": [2.6, -0.54, 0.43], "C286": [-2.09, -1.71, 0.28], "Si18": [0.14, 1.98, 2.1], "O174": [-1.81, -0.6, -2.19], "Si16": [-2.05, -0.15, 2.21], "C5": [2.65, -0.53, 1.53], "C8": [0.51, -2.79, 1.55], "C6": [1.78, 2.43, 1.34], "O283": [2.34, 1.42, -2.08], "C1": [-2.45, -1.89, 1.63], "O168": [-1.59, 3.11, 0.22], "O166": [-2.33, -2.6, -0.6], "Al222": [-2.24, -2.54], "Al207": [0.52, -3.57, -0.39], "Si20": [-1.15, -3.26, 2.17], "Al251": [-2.88, -2.08, -2.35], "Si24": [1.82, -3.92, 2.22], "Si30": [-4.19, -2.46, 2.08], "Al249": [-2.32, -4.73, -0.66], "Al248": [4.25, 0.11, -9.4], "O157": [2.93, -10.41], "Si142": [2.87, -12.05]}}, "change of HSE06's formation energy in a cell of twice the area, eV": 0.47, "higher_forms_without_the_electronic_search": {"r²SCAN": [{"eV_higher": 0.67, "net_spin_moment_mu_B": 1, "new_bonds_angstrom": {"C1–C286": 1.46, "C2–Al263": 2.1, "O166–Al249": 1.92, "O166–C286": 1.4, "O167–Al277": 2.05, "Al195–O283": 1.88, "Al197–O278": 2.12, "Al208–O230": 2.1, "O226–Al268": 2.02, "O239–Al251": 1.96, "Al254–O282": 2.02, "Al263–C286": 1.96}, "broken_bonds_angstrom": {"C1–O166": 2.45, "C2–O167": 2.85, "Al207–O282": 3.39, "Al209–O252": 2.49, "O239–Al255": 2.63, "Al263–O283": 3.99}}, {"eV_higher": 0.71, "net_spin_moment_mu_B": 1, "new_bonds_angstrom": {"C1–C286": 1.38, "C2–Al263": 2.11, "C8–Al207": 2.03, "O166–C286": 1.22, "O171–Al222": 1.77, "O192–Al281": 1.9, "Al195–O283": 1.82, "Al197–O278": 2.04, "Al208–O230": 2.21, "O218–Al228": 2.18, "O226–Al268": 1.96, "O239–Al251": 1.88, "Al254–O282": 2.21}, "broken_bonds_angstrom": {"C1–O166": 2.32, "C2–O167": 2.87, "C8–O171": 2.85, "O157–Al268": 2.38, "O192–Al222": 3.57, "Al207–O282": 3.75, "Al209–O252": 2.4, "O238–Al281": 3.0, "O239–Al255": 2.8, "Al248–O278": 2.53, "Al263–O283": 3.9}}, {"eV_higher": 0.99, "net_spin_moment_mu_B": 1, "new_bonds_angstrom": {"C1–C286": 1.34, "C2–Al263": 2.09, "O166–Al207": 1.76, "O166–Al249": 1.79, "O167–Al277": 2.12, "O170–Al244": 2.18, "Al176–O178": 2.08, "O178–Al270": 2.07, "Al195–O283": 1.9, "Al197–O278": 2.13, "Al208–O230": 2.07, "O226–Al268": 2.02, "Al251–C286": 2.03, "Al263–C286": 2.27}, "broken_bonds_angstrom": {"C1–O166": 3.3, "C2–O167": 2.84, "O178–Al249": 2.97, "Al207–O282": 3.74, "O230–Al279": 2.3, "Al263–O283": 3.97}}, {"eV_higher": 1.5, "net_spin_moment_mu_B": 1, "new_bonds_angstrom": {"C1–C286": 1.45, "C8–Al207": 2.17, "O166–Al249": 2.0, "O166–C286": 1.39, "O170–Al244": 2.21, "Al195–O283": 2.03, "O239–Al251": 1.93, "Al254–O282": 1.95, "Al263–C286": 1.91}, "broken_bonds_angstrom": {"C1–O166": 2.44, "C8–O171": 2.96, "Al207–O282": 3.66, "Al209–O252": 2.4, "O239–Al255": 2.86, "Al263–O283": 3.69}}, {"eV_higher": 2.77, "net_spin_moment_mu_B": 1, "new_bonds_angstrom": {"Si16–C286": 1.9, "O156–Al248": 2.11, "O166–Al249": 2.05, "O166–Al263": 2.05, "O170–Al244": 2.11, "Al176–O178": 2.01, "Al195–O283": 2.01, "Al197–O278": 2.15, "Al208–O230": 2.28, "O239–Al251": 1.96, "Al254–O282": 1.92, "Al263–C286": 1.86}, "broken_bonds_angstrom": {"C1–O166": 3.31, "Al207–O282": 3.52, "Al209–O252": 2.44, "O239–Al255": 2.81, "Al263–O283": 3.98}}]}}, {"charge": "−4", "formation_energy_eV": {"HSE06": 8.05, "HISS": 9.4, "r²SCAN": 6.01}, "in_HSE06": {"net_spin_moment_mu_B": 0, "atoms": [{"atom": "C286", "bonds_angstrom": {"O166": 1.285, "C1": 1.411, "Al263": 2.049}, "bond_angles_degrees": [107.3, 120.9, 128.5], "iao_charge": 0.1}, {"atom": "C1", "bonds_angstrom": {"C286": 1.411, "Si30": 1.882, "Si16": 1.89, "Si20": 1.947}, "bond_angles_degrees": [95.2, 100.7, 110.6, 114.3, 114.7, 120.1], "iao_charge_in_the_clean_stack": -0.55}, {"atom": "O166", "bonds_angstrom": {"C286": 1.285, "Al251": 1.903, "Al249": 2.012}, "bond_angles_degrees": [106.3, 114.9, 138.4], "iao_charge": -0.47, "iao_charge_in_the_clean_stack": -0.68}, {"atom": "C2", "bonds_angstrom": {"Si16": 1.828, "Si17": 1.845, "Si18": 1.857, "Al263": 2.142}, "bond_angles_degrees": [97.2, 102.8, 107.1, 111.5, 112.0, 125.4], "iao_charge": -1.12, "iao_charge_in_the_clean_stack": -0.58}, {"atom": "O167", "bonds_angstrom": {"Al263": 1.745, "Al214": 1.754, "Al277": 2.23}, "bond_angles_degrees": [91.5, 130.5, 138.0], "iao_charge": -0.92, "iao_charge_in_the_clean_stack": -0.64}, {"atom": "C8", "bonds_angstrom": {"Si20": 1.829, "Si24": 1.849, "Si17": 1.868, "Al207": 2.068}, "bond_angles_degrees": [96.1, 103.1, 109.0, 110.2, 111.7, 125.8], "iao_charge": -1.12, "iao_charge_in_the_clean_stack": -0.56}, {"atom": "O171", "bonds_angstrom": {"Al222": 1.735, "Al263": 1.755, "Al207": 1.868}, "bond_angles_degrees": [92.0, 133.6, 134.0], "iao_charge": -0.93, "iao_charge_in_the_clean_stack": -0.62}, {"atom": "O157", "bonds_angstrom": {"Si142": 1.642, "Al248": 1.8}, "bond_angles_degrees": [129.0], "iao_charge": -0.88}], "new_bonds_angstrom": {"C1–C286": 1.41, "C2–Al263": 2.14, "C8–Al207": 2.07, "O166–Al249": 2.01, "O167–Al277": 2.23, "O171–Al222": 1.74, "O192–Al281": 1.88, "Al195–O283": 1.86, "Al197–O278": 2.0, "Al208–O230": 2.14, "O226–Al268": 1.92, "O239–Al251": 1.91, "Al254–O282": 2.13, "Al263–C286": 2.05}, "broken_bonds_angstrom": {"C1–O166": 2.35, "C2–O167": 2.91, "C8–O171": 2.8, "O157–Al268": 2.53, "O192–Al222": 3.49, "Al207–O282": 3.77, "Al209–O252": 2.45, "O238–Al281": 2.99, "O239–Al255": 2.74, "Al248–O278": 2.61, "Al263–O283": 3.96}, "largest_move_of_a_host_atom_angstrom": {"within 5 Å": 1.51, "beyond": 1.53}, "localised_orbitals": [{"eV": 4.07, "spin": "both", "filling": 0.0, "share_on_the_near_atoms": 0.69, "largest_shares": {"C286": 0.34, "O166": 0.1, "C1": 0.06}}], "included_correction_for_periodic_images_eV": 1.38, "near_atoms_angstrom": {"Al263": [-0.74, -0.45, -0.5], "C2": [-0.36, 0.16, 1.52], "O167": [-0.17, 1.01, -1.26], "O171": [0.23, -1.82, -1.03], "Si17": [-1.07, 2.09], "Al214": [1.19, 2.04, -0.87], "H169": [2.57, -0.59, 0.43], "C286": [-2.11, -1.76, 0.29], "Si18": [0.09, 1.88, 2.05], "O174": [-1.81, -0.67, -2.09], "Si16": [-2.03, -0.18, 2.18], "C5": [2.62, -0.57, 1.53], "C6": [1.73, 2.38], "C8": [0.49, -2.82, 1.58], "Al277": [-1.8, 0.92, -2.78], "O168": [-1.59, 3.06, 0.19], "O283": [2.34, 1.43, -2.11], "Al222": [1.12, -2.16, -2.47], "C1": [-2.47, -1.94, 1.64], "O166": [-2.29, -2.69, -0.57], "Al207": [0.51, -3.54, -0.36], "Si20": [-1.17, -3.29, 2.18], "Al251": [-2.85, -2.09, -2.29], "Si24": [1.8, -3.95, 2.22], "Al249": [-2.33, -4.7, -0.64], "Si30": [-4.21, -2.48, 2.09], "Al248": [4.31, 0.18, -9.4], "O157": [2.99, -10.41], "Si142": [2.88, -12.05]}}, "change of HSE06's formation energy in a cell of twice the area, eV": 0.68, "higher_forms_without_the_electronic_search": {"r²SCAN": [{"eV_higher": 0.7, "net_spin_moment_mu_B": 0, "new_bonds_angstrom": {"C1–C286": 1.44, "C2–Al263": 2.14, "C8–Al207": 2.03, "O166–Al263": 2.13, "O166–C286": 1.29, "O171–Al222": 1.75, "O192–Al281": 1.89, "Al197–O278": 2.02, "Al208–O230": 2.24, "O218–Al228": 2.19, "O226–Al268": 1.94, "O239–Al251": 1.92, "Al249–C286": 2.19, "Al254–O282": 2.13}, "broken_bonds_angstrom": {"C1–O166": 2.27, "C2–O167": 2.84, "C8–O171": 2.87, "O157–Al268": 2.43, "O192–Al222": 3.52, "Al207–O282": 3.77, "Al209–O252": 2.39, "O238–Al281": 3.01, "O239–Al255": 2.78, "Al248–O278": 2.58, "Al263–O283": 3.96}}, {"eV_higher": 1.81, "net_spin_moment_mu_B": 0, "new_bonds_angstrom": {"C1–C286": 1.4, "C2–Al263": 2.12, "O166–Al207": 1.75, "O166–Al249": 1.79, "O167–Al277": 2.04, "O170–Al244": 2.18, "Al176–O178": 2.11, "O178–Al270": 2.04, "O184–Al210": 2.16, "Al195–O283": 1.91, "Al197–O278": 2.12, "Al208–O230": 2.05, "O226–Al268": 2.0, "Al251–C286": 1.95, "Al263–C286": 2.07}, "broken_bonds_angstrom": {"C1–O166": 3.29, "C2–O167": 2.84, "O178–Al249": 2.99, "Al207–O282": 3.77, "O230–Al279": 2.36, "Al263–O283": 4.03}}, {"net_spin_moment_mu_B": 2, "new_bonds_angstrom": {"C1–C286": 1.41, "C2–Al263": 2.12, "O166–Al207": 1.74, "O166–Al249": 1.78, "O167–Al277": 2.05, "O170–Al244": 2.18, "Al176–O178": 2.13, "O178–Al270": 1.98, "O184–Al210": 2.15, "Al195–O283": 1.91, "Al197–O278": 2.14, "Al208–O230": 2.03, "O226–Al268": 2.02, "Al251–C286": 2.0, "Al263–C286": 2.14}, "broken_bonds_angstrom": {"C1–O166": 3.43, "C2–O167": 2.83, "O178–Al249": 3.04, "Al207–O282": 3.79, "O230–Al279": 2.41, "Al263–O283": 4.02}}, {"eV_higher": 2.73, "net_spin_moment_mu_B": 0, "new_bonds_angstrom": {"C1–C286": 1.37, "C2–Al263": 2.22, "Si16–C286": 1.92, "O166–Al207": 1.78, "O166–Al249": 1.81, "O167–Al277": 1.99, "O170–Al244": 2.14, "Al176–O178": 2.09, "O178–Al270": 2.06, "Al195–O283": 1.89, "Al197–O278": 2.12, "Al208–O230": 2.04, "O226–Al268": 2.04, "O239–Al251": 2.03, "Al263–C286": 1.89}, "broken_bonds_angstrom": {"C1–O166": 3.3, "C2–O167": 2.84, "O178–Al249": 2.95, "Al207–O282": 3.75, "Al209–O252": 2.51, "O239–Al255": 2.52, "Al263–O283": 3.98}}, {"eV_higher": 3.62, "net_spin_moment_mu_B": 0, "new_bonds_angstrom": {"C1–C286": 1.55, "Si16–C286": 1.96, "O166–Al207": 1.75, "O166–Al249": 1.81, "O170–Al244": 2.13, "Al176–O178": 2.07, "O178–Al270": 1.99, "Al195–O283": 2.17, "Al251–C286": 1.96, "Al263–C286": 1.88}, "broken_bonds_angstrom": {"C1–O166": 3.41, "O178–Al249": 2.97, "Al207–O282": 3.74, "Al263–O283": 3.82}}]}}], "to_add_to_HSE06's_formation_energies_eV": {"with C from 4H-SiC that is in equilibrium with the element Si": 0.55}, "charges_tried_and_not_held": {"r²SCAN": {"+4": "a hole lay in the stack's own filled states, wholly or in part", "+3": "a hole lay in the stack's own filled states, wholly or in part"}}, "agreement_of_the_functionals": {"formation_energies_of_one_sign": "7 of 7"}, "run_times": ["r²SCAN relaxation in our DFT code, 65 runs (285 to 286 atoms): 49 to 887 s each on 16 vCPUs (AMD EPYC, AMD EPYC 9755, Intel Xeon, Intel Xeon 6975P-C, Intel Xeon Platinum 8124M, Intel Xeon Platinum 8488C).", "search of the defect's forms with the learned potential PET-MAD, 2 runs (286 atoms): 634 to 921 s each on 16 vCPUs (AMD EPYC).", "r²SCAN single point with a search for lower states in our DFT code, 12 runs (285 to 286 atoms): 80 to 633 s each on 16 vCPUs (AMD EPYC, Intel Xeon).", "r²SCAN rough single points on the proposed forms in our DFT code, 8 runs (286 atoms): 74 to 255 s each on 16 vCPUs (AMD EPYC, Intel Xeon, Intel Xeon 6975P-C).", "relaxations with a learned potential, and not DFT, 14 runs (286 atoms): 6 to 27 s each on one shared H100.", "HSE06 relaxation in our DFT code, 9 runs (285 to 286 atoms): 221 to 1,979 s each on 16 vCPUs (AMD EPYC, Intel Xeon).", "HSE06 single point with a search for lower states in our DFT code (285 atoms): 33 s on one H200.", "HSE06 single point with a search for lower states in our DFT code, 14 runs (286 atoms): 29 to 46 s each on one H100.", "HISS single point with a search for lower states in our DFT code, 7 runs (286 atoms): 47 to 73 s each on one H100.", "HISS single point with a search for lower states in our DFT code (285 atoms): 75 s on one H200.", "TASK single point with a search for lower states in our DFT code, 7 runs (286 atoms): 12 to 17 s each on one H100.", "TASK single point with a search for lower states in our DFT code (285 atoms): 85 s on 16 vCPUs (AMD EPYC).", "r²SCAN relaxation in our DFT code (285 atoms): 15 s on one H100.", "HSE06 relaxation in our DFT code, 8 runs (570 to 571 atoms): 29 to 99 s each on one H100."]}